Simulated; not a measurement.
{"material": "amorphous Ta₈₉Al₆Zr₅ oxide", "nominal_atomic_percent": {"Al": 1.76, "O": 70.72, "Ta": 26.06, "Zr": 1.46}, "how_its_cells_were_made": "The learned potential PET-MAD-S 1.6 cooled 6 melts of about 101 atoms (starting temperature 3900 to 4500 K) at 87 to 98 K/ps, with its pressure corrected to DFT's, to 45% of their starting temperature, and then to 300 K in a few ps. VASP, in r²SCAN+rVV10 without spin, then relaxed each glass's atoms and volume at 0 K. Springs kept the hot anions from pairing. So fast a quench leaves more disorder than a real glass has, and the composition may really crystallise or unmix.", "cell": "Number 5 of 6. One cell's values scatter about the glass's.", "atoms_in_the_cell": {"Al": 2, "O": 70, "Ta": 26, "Zr": 1}, "structure": {"method": "A learned potential's quench, last relaxed in r²SCAN+rVV10 by our DFT code.", "cubic_cell_side_angstrom": 10.973, "positions_angstrom": {"Al": [[4.34, 4.23, 10.23], [8.88, 8.54, 5.87]], "O": [[1.64, 2.12, 6.06], [8.69, 8.63, 1.38], [8.05, 6.84, 3.38], [9.77, 4.39, 1.0], [3.41, 9.08, 4.08], [4.94, 8.35, 5.83], [3.95, 3.06, 7.4], [6.98, 4.6, 5.28], [6.4, 2.54, 6.86], [8.05, 9.41, 9.76], [1.7, 0.02, 2.84], [2.75, 9.94, 7.06], [5.34, 0.18, 6.69], [6.36, 7.61, 0.73], [4.02, 3.87, 0.95], [3.51, 0.95, 8.78], [9.91, 8.92, 7.27], [10.78, 7.1, 0.45], [1.01, 1.98, 10.25], [4.1, 8.95, 9.84], [3.36, 0.63, 4.78], [10.65, 9.41, 9.69], [9.64, 4.36, 5.86], [2.28, 6.17, 10.54], [7.78, 9.94, 6.11], [2.82, 7.32, 2.54], [2.1, 6.77, 5.05], [0.11, 0.8, 4.51], [9.95, 6.94, 5.38], [2.72, 3.58, 9.79], [5.46, 7.47, 3.24], [7.12, 4.87, 10.96], [9.01, 4.41, 3.31], [1.53, 8.05, 8.54], [0.47, 3.34, 4.25], [7.81, 2.32, 1.47], [7.23, 0.9, 8.31], [8.53, 6.83, 9.93], [0.36, 6.09, 2.97], [1.53, 4.67, 1.38], [3.33, 1.4, 0.55], [2.05, 8.48, 0.66], [9.2, 1.55, 6.32], [5.56, 0.37, 9.89], [3.86, 5.26, 3.35], [7.58, 7.16, 6.05], [0.65, 0.35, 8.2], [5.48, 3.05, 9.58], [4.11, 10.05, 1.38], [9.65, 9.22, 4.29], [4.76, 5.93, 10.06], [6.06, 5.23, 7.68], [2.81, 2.66, 2.81], [3.92, 6.94, 7.82], [7.01, 1.24, 4.54], [6.36, 4.45, 2.58], [1.96, 10.55, 10.35], [6.34, 7.71, 8.66], [0.69, 8.73, 2.91], [8.98, 0.53, 2.89], [5.47, 1.81, 2.49], [10.75, 10.6, 1.15], [6.76, 9.85, 3.23], [9.3, 0.94, 10.14], [4.64, 3.21, 4.71], [0.55, 2.45, 1.79], [0.2, 3.21, 7.76], [0.88, 9.01, 5.72], [4.72, 5.82, 5.66], [7.04, 10.88, 0.9]], "Ta": [[1.46, 6.69, 1.21], [1.9, 1.59, 4.13], [7.06, 8.15, 2.49], [0.67, 9.47, 7.61], [5.82, 7.0, 7.01], [2.18, 2.84, 0.68], [10.5, 10.51, 3.17], [3.11, 7.44, 9.37], [3.91, 6.91, 4.22], [9.45, 8.24, 10.69], [7.04, 0.75, 2.64], [4.68, 3.59, 2.8], [4.02, 10.09, 5.81], [7.6, 0.13, 10.1], [6.59, 6.57, 10.21], [7.94, 4.11, 1.53], [7.46, 0.74, 6.28], [10.63, 2.76, 6.05], [8.47, 5.54, 4.89], [3.79, 10.75, 10.54], [0.12, 0.22, 10.39], [5.3, 1.69, 8.36], [2.65, 9.35, 2.3], [5.28, 3.98, 6.28], [0.53, 7.61, 4.49], [10.93, 4.16, 2.51]], "Zr": [[1.96, 2.27, 8.25]]}}, "density": {"method": "The volume that VASP's r²SCAN+rVV10 gave after the learned potential's quench.", "known_error": "It was 4% from the measured density (root mean square) in 45 oxide glasses and dense films.", "g_per_cm3": 7.5}, "thermal_conductivity": {"method": "Calculated by the harmonic theory of Allen and Feldman, in r²SCAN+rVV10 without spin, by our plane-wave PAW DFT code. That relaxed the cell's atoms again at its volume, to 0.003 eV/Å, and found its force constants by perturbation theory, at 500 eV and Γ. They were interpolated to 4×4×4 wavevectors, with the long-ranged forces of the Born charges. A mode's diffusivity sums its couplings to the others by the heat flux, and we gave that sum's delta function a Gaussian's standard deviation of 1.2 meV, which is four spacings of the lower half of the modes. The modes have Bose–Einstein statistics, and the structure is frozen at every temperature. Anharmonicity, the long free paths of sound waves, any electrons' heat and a film's interfaces are left out.", "known_error": "It usually reads low, and it failed its check on films. For about 55 bulk oxide glasses at room temperature, it gave a median 0.8 of the measured value, and 0.65 to 1.1 for eight in ten. About a quarter of those were measured as diffusivities, which we multiplied by our own heat capacities. For 19 oxide and nitride films the median was 0.8 too, but that range was 0.5 to 1.6, and it predicted the changes between one laboratory's films no better than assuming none. In–Zn and In–Ga–Zn oxides read 0.45 to 0.75, and no oxide of Hf or Zr could be checked. Other temperatures are nearly unchecked, and the cold values can be much lower still, as Si₃N₄'s was at 100 K.", "at_300_k_w_per_m_k": 0.734, "along_x_y_and_z_at_300_k_w_per_m_k": [0.761, 0.706, 0.735], "by_temperature_w_per_m_k": {"100 K": 0.37, "150 K": 0.506, "200 K": 0.605, "250 K": 0.679, "300 K": 0.734, "400 K": 0.807, "500 K": 0.849, "600 K": 0.876}}, "dielectric_response": {"method": "Perturbation theory in r²SCAN+rVV10 by our DFT code, on a shifted 2×2×2 mesh, with the ions' part from the harmonic modes at Γ. One soft mode can dominate that part in a cell.", "known_error": "These weren't themselves checked against measurements. In 356 oxide cells both constants were a median 2% above those of a method in VASP, whose static constant erred by about 25% against measured oxides. That one was 1.6 to 1.8 times too high for five of nine films with much La or Zr, and only 0.4 to 0.6 of the four highest measured constants, those of Nb₂O₅, SrTa₂O₆, LaLuO₃ and a bismuth borate.", "electronic_dielectric_constant": 4.34, "static_dielectric_constant": 21.8, "mean_born_charges_e": {"Al": 3.47, "O": -2.5, "Ta": 6.24, "Zr": 5.63}}, "run_times": ["r²SCAN+rVV10 relaxation, perturbation theory with a field and Allen–Feldman sums in our DFT code (99 atoms): 561 s on 16 vCPUs (AMD EPYC)."]}